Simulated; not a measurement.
{"formula": "Zn2SiO4", "space_group": "I-42d", "property": "second-order optical susceptibility", "method": {"name": "r²SCAN perturbation theory to third order, for the electrons at low frequency with the ions held", "program": "The DFT code, with our own scripts for the figures over directions", "known_error": "In our tests on 17 crystals with gaps over 1.5 eV in r²SCAN, a main entry was typically 15% from the one measured with infrared light and at worst 3 times it, in NaNO₂, and small entries were far rougher."}, "notes": ["The response has local fields but no excitons, and keeps r²SCAN's own gap, which is about 3.4 eV on its k-mesh, though a mesh can miss the band edges.", "d is half of χ⁽²⁾, in Voigt's notation with x, y and z along a, b and c. Symmetry, and Kleinman's at low frequency, gives the entries that aren't listed, and all change sign in the inverted crystal.", "A powder's d is Kurtz and Perry's root mean square over orientations, which ignores phase matching. The largest d is a size, without its sign.", "Miller's ratio is the powder's d over the cube of the mean linear susceptibility.", "r²SCAN can make the gap of an oxide of Zn far too narrow and the electrons' response too large, as in our tests it made ZnO's d₃₃ three times what Zu et al. (arXiv:2304.14532) measured.", "The remaining notes are on the crystal's structure and ground state.", "The measured crystal that matches it was made under high pressure, and may be only metastable at normal pressure.", "A real form can lie above another if it is made at high pressure or temperature. DFT can also misrank two forms, as r²SCAN puts rutile above anatase, and hcp Co above bcc.", "The gap in r²SCAN is typically 20 to 30% too narrow, by our tests."], "caution": "The crystal's structure or ground state is in some doubt; see the notes after the results.", "values": {"powder_d_pm_per_V": 0.19, "largest_d_with_pump_and_harmonic_polarised_alike_pm_per_V": 0.25, "light_polarised_for_that_d": "at θ = 55° from z and φ = 45° from x", "d_pm_per_V": {"d14": 0.22}, "refractive_indices_for_light_polarised": {"across c": 1.801, "along c": 1.78}, "miller_ratio_pm_per_V": 0.017}, "measured": ["Measured on Zn2SiO4 (willemite, R-3): refractive index 1.691 (single crystal, at 589 nm, in the basal plane).", "Measured on Zn2SiO4 (willemite, R-3): refractive index 1.719 (single crystal, at 589 nm, along c, approximate).", "Measured on Zn2SiO4 (willemite, R-3): refractive index 1.719 (single crystal, at 589 nm, along c).", "Measured on Zn2SiO4 (willemite, R-3): refractive index 1.691 (single crystal, at 589 nm, in the basal plane, approximate).", "Measured on Zn2SiO4 (R-3): refractive index 1.719 (powder, at 589 nm, along c, grain immersion in white light)."], "structure": {"cell": {"a": 7.013, "c": 6.442}, "sites": [["Zn", "8d", 0.3438, 0.25, 0.125], ["Si", "4a", 0, 0, 0], ["O", "16e", 0.0151, 0.693, 0.3921]], "relaxed_in": "r²SCAN", "starting_structure": "a measured one from the Crystallography Open Database"}, "ground_state": {"method": "r²SCAN", "program": "dft", "energy_above_hull_meV_per_atom": 15, "magnetic_order": "none"}, "notes_on_the_results": {"notes": ["The remaining notes are on the crystal's structure and ground state.", "The crystal lies 15 meV per atom above another structure of this formula, a measured one (COD 9007627) in space group R-3."]}, "run_times": {"this_property": ["r²SCAN DFPT Raman tensors and χ⁽²⁾ with their ground state (14 atoms, 3×3×3 k-mesh, 6×6×6 k-mesh for the field's response in a reduced basis): 4.2 min on 16 vCPUs (AMD EPYC)."]}}